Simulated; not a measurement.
{"material": "P4/mmm FePt(101) on I4/mmm ZrH₂(101)", "family": "joints between two conductors", "design": {"substrate": "ZrH2", "film": "FePt", "fit": 1}, "method": "One abrupt interface between two stoichiometric slabs in vacuum, at 0 K, with the film strained to the substrate. Indices are on the axes of each space group's standard setting. Each crystal was relaxed beforehand in r²SCAN+rVV10 in VASP. The learned potential PET-MAD ranked its faces and endings, and with D3 chose the arrangement, and but for magnetic metals and some other magnets set the film's thinning and inner displacements and each slab's far face, which DFT holds as they are. r²SCAN+rVV10 in our DFT code (PAW, 480 eV, dipole correction) relaxed up to 6 Å on each side of the interface, and the same atoms of each slab alone, for up to three pairs of endings. The values are those of the pair with the highest work of separation less the cost of its two cuts, which is the potential's less what the bare slabs gain in DFT.", "check_against_measurements": {"summary": "The works were compared with published values for 30 pairs. The 6 pairs of solid elements, whose values rest on estimated surface energies, were 0.27 J/m² off (root mean square), but the 24 of a metal on a carbide, nitride or boride, mostly measured as liquid drops and then raised by 28% (the median by which the solid metals' calculated surface energies exceed their liquids' measured surface tensions), were 1.3 J/m² too high on average, and their differences hardly beat predicting none (1.15 against 1.26 J/m²). The work functions of 41 faces, nearly all of elements, were 0.31 eV off, and 0.11 eV too low on average. Works between other compounds, and the distance, are unchecked. About a fifth of the library was added after this comparison: most of its magnets, ordered alloys and semimetals, every crystal of over 24 atoms, and those with Pr, Nd or a noble gas.", "properties": {"work of separation": {"bar": "missed, with an error in a change of 1.18 J/m², against a bar of 0.45 and 1.44 for predicting no change", "least_change_taken_as_resolved": "1.45 J/m²"}, "contact potential": {"bar": "missed, with an error in a change of 0.41 eV, against a bar of 0.30 and 0.82 for predicting no change", "least_change_taken_as_resolved": "0.45 eV"}}}, "warnings": ["Nothing tests how far the two crystals would react in time, or whether this interface could be grown. Other faces, endings or oxygen contents can give very different values."], "substrate": {"formula": "ZrH2", "space_group": "I4/mmm", "lattice_lengths_A": [3.508, 3.508, 4.443], "face": "(101)", "cells_in_the_ending": 1, "outer_planes_before_relaxing": "H, Zr at 0.7 Å, H at 1.4 Å, H at 2.8 Å", "on_the_relaxed_bare_face": "each element's outermost atom lies at a depth of 0.0 Å for H and 0.9 Å for Zr", "bare_work_function_eV": 3.81}, "film": {"formula": "FePt", "space_group": "P4/mmm", "lattice_lengths_A": [2.727, 2.727, 3.709], "face": "(101)", "cells_in_the_ending": 1, "outer_planes_before_relaxing": "FePt, FePt at 2.2 Å", "on_the_relaxed_bare_face": "each element's outermost atom lies at a depth of 0.0 Å for Fe and 0.3 Å for Pt", "note": "The lattice lengths are the unstrained crystal's, and the bare levels the strained film's.", "bare_work_function_eV": 4.77}, "fit": "4 cells of FePt(101) on 5 of ZrH₂(101), with [010] along [10-1], in 49.6 Å² and 108 atoms; the film is strained by +3.8% and −4.8% in the plane and +0.5% along its normal", "values": {"work_of_separation_J_per_m2": 2.83, "shortest_distance_across_A": 1.93, "contact_potential_eV": 0.95}, "standard_errors": {}, "definitions": {"work_of_separation_J_per_m2": "The energy to part the interface into two relaxed slabs, with the film still strained.", "shortest_distance_across_A": "The shortest distance between an atom of the substrate and one of the film.", "contact_potential_eV": "The film's work function less the substrate's, on the bare faces that join."}, "search": ["the learned potential PET-MAD, with D3's dispersion, relaxed 32 placings, and has a work of separation of 3.29 J/m² for this one", "ZrH₂ ends, before relaxing and in one cell of its face, in H, Zr at 0.7 Å, H at 1.4 Å, H at 2.8 Å", "FePt ends, before relaxing and in one cell of its face, in FePt, FePt at 2.2 Å", "FePt's (101) is (111) on the fcc-like axes that are often used for it", "the potential has no spin, and was given Cr in place of Fe", "in the search, ferromagnetic FePt kept its bulk's structure throughout"], "other_endings": [], "bonding": "shortest distance across 1.93 Å (Fe–H, the film's atom first); contacts within 1.17 times their covalent radii and 0.7 Å of both atoms' shortest: Pt–Zr 16.1 per nm² at 2.65–3.19 Å, Fe–Zr 2.0 per nm² at 2.69 Å", "structure": {"cell_A": [[-4.812, 2.982, 0.0], [-7.026, -5.964, 0.0], [0.0, 0.0, 35.84]], "symbols": "H Zr H H Zr H H Zr H H Zr H H Zr H H Zr H H Zr H H Zr H H Zr H H Zr H H Zr H H Zr H H Zr H H Zr H H Zr H H Zr H H Zr H H Zr H H Zr H H Zr H Fe Pt Fe Pt Fe Pt Fe Pt Fe Pt Fe Pt Fe Pt Fe Pt Fe Pt Fe Pt Fe Pt Fe Pt Fe Pt Fe Pt Fe Pt Fe Pt Fe Pt Fe Pt Fe Pt Fe Pt Fe Pt Fe Pt Fe Pt Fe Pt", "substrate_atoms": 60, "positions_from_the_learned_potential_A": [[-7.58, -1.49, 6.54], [-4.4, -3.47, 7.4], [-6.08, -2.43, 8.06], [-4.62, -3.33, 9.43], [-6.3, -2.29, 10.19], [-7.96, -1.26, 10.87], [-6.45, -2.2, 12.25], [-8.12, -1.17, 12.91], [-4.93, -3.14, 13.63], [-8.16, -1.14, 15.01], [-8.33, -3.08, 15.77], [-6.7, -2.06, 16.49], [-4.25, -1.49, 6.54], [-5.88, -0.49, 7.4], [-7.56, 0.55, 8.06], [-6.11, -0.35, 9.43], [-2.97, -2.29, 10.19], [-4.63, -1.26, 10.87], [-3.12, -2.19, 12.25], [-4.78, -1.17, 12.93], [-6.44, -0.14, 13.64], [-4.9, -1.13, 15.0], [-5.06, -3.08, 15.8], [-3.34, -2.12, 15.91], [-5.73, 1.49, 6.54], [-2.55, -0.49, 7.4], [-4.23, 0.55, 8.06], [-2.78, -0.35, 9.43], [-4.45, 0.69, 10.19], [-6.11, 1.72, 10.87], [-4.6, 0.78, 12.26], [-1.44, -1.17, 12.93], [-3.09, -0.16, 13.65], [-1.52, -1.13, 15.02], [-6.49, -0.13, 15.77], [-4.74, 1.07, 16.56], [-9.43, -4.48, 6.54], [-4.03, 2.5, 7.4], [-0.9, 0.55, 8.06], [-4.26, 2.63, 9.43], [-1.12, 0.69, 10.19], [-2.78, 1.72, 10.87], [-1.27, 0.78, 12.26], [-2.93, 1.8, 12.94], [-11.59, -3.13, 13.65], [-3.02, 1.83, 15.03], [-3.22, -0.15, 15.81], [-1.59, 0.77, 16.55], [-6.1, -4.48, 6.54], [-7.73, -3.47, 7.4], [-9.41, -2.43, 8.06], [-7.95, -3.33, 9.43], [-9.63, -2.29, 10.19], [-6.48, -4.24, 10.87], [-9.79, -2.2, 12.26], [-6.63, -4.15, 12.92], [-8.29, -3.13, 13.63], [-6.74, -4.08, 14.99], [-11.68, -3.05, 15.78], [-9.98, -2.06, 15.88], [-8.56, -4.84, 29.3], [-6.2, -3.72, 29.3], [-7.75, -3.53, 27.1], [-0.68, -0.18, 27.1], [-6.94, -2.22, 24.89], [-6.89, -4.83, 24.89], [-8.44, -4.64, 22.68], [-6.08, -3.53, 22.68], [-7.63, -3.34, 20.47], [-0.56, 0.02, 20.47], [-2.1, 0.21, 18.26], [-6.77, -4.64, 18.26], [-10.97, -3.35, 29.3], [-8.61, -2.23, 29.3], [-10.16, -2.04, 27.1], [-3.08, 1.31, 27.1], [-4.53, -3.72, 24.89], [-9.3, -3.34, 24.89], [-10.85, -3.15, 22.68], [-8.49, -2.03, 22.68], [-10.03, -1.85, 20.47], [-2.96, 1.51, 20.47], [-4.51, 1.7, 18.26], [-9.18, -3.15, 18.26], [-3.85, -2.6, 29.3], [-6.3, 1.5, 29.3], [-3.03, -1.3, 27.1], [-7.8, -0.92, 27.1], [-2.22, 0.01, 24.89], [-6.99, 0.38, 24.89], [-3.72, -2.41, 22.68], [-6.18, 1.69, 22.68], [-2.91, -1.1, 20.47], [-7.68, -0.73, 20.47], [-4.41, -3.52, 18.26], [-6.87, 0.58, 18.26], [-6.25, -1.11, 29.3], [-3.89, 0.01, 29.3], [-5.44, 0.19, 27.1], [-5.39, -2.41, 27.1], [-4.63, 1.5, 24.89], [-4.58, -1.11, 24.89], [-6.13, -0.92, 22.68], [-3.77, 0.2, 22.68], [-5.32, 0.39, 20.47], [-5.27, -2.22, 20.47], [-6.82, -2.03, 18.26], [-4.46, -0.91, 18.26]], "relaxed_positions_A": [[-7.58, -1.49, 6.54], [-4.4, -3.47, 7.4], [-6.08, -2.43, 8.06], [-4.62, -3.33, 9.43], [-6.3, -2.29, 10.19], [-7.96, -1.26, 10.87], [-6.51, -2.16, 12.25], [-8.19, -1.12, 12.95], [-5.0, -3.1, 13.68], [-8.23, -1.09, 15.06], [-8.39, -3.06, 15.8], [-6.79, -2.0, 16.43], [-4.25, -1.49, 6.54], [-5.88, -0.49, 7.4], [-7.56, 0.55, 8.06], [-6.11, -0.35, 9.43], [-2.97, -2.29, 10.19], [-4.63, -1.26, 10.87], [-3.17, -2.16, 12.26], [-4.86, -1.13, 12.95], [-6.51, -0.1, 13.68], [-4.97, -1.11, 15.0], [-5.13, -3.03, 15.85], [-3.4, -2.08, 15.94], [-5.73, 1.49, 6.54], [-2.55, -0.49, 7.4], [-4.23, 0.55, 8.06], [-2.78, -0.35, 9.43], [-4.45, 0.69, 10.19], [-6.11, 1.72, 10.87], [-4.64, 0.81, 12.24], [-1.51, -1.14, 12.95], [-3.16, -0.13, 13.64], [-1.59, -1.08, 15.04], [-6.53, -0.08, 15.85], [-4.83, 1.07, 16.37], [-9.43, -4.48, 6.54], [-4.03, 2.5, 7.4], [-0.9, 0.55, 8.06], [-4.26, 2.63, 9.43], [-1.12, 0.69, 10.19], [-2.78, 1.72, 10.87], [-1.32, 0.8, 12.25], [-2.99, 1.85, 12.94], [-11.65, -3.09, 13.64], [-3.08, 1.89, 15.03], [-3.3, -0.09, 15.77], [-1.64, 0.86, 16.36], [-6.1, -4.48, 6.54], [-7.73, -3.47, 7.4], [-9.41, -2.43, 8.06], [-7.95, -3.33, 9.43], [-9.63, -2.29, 10.19], [-6.48, -4.24, 10.87], [-9.83, -2.17, 12.25], [-6.7, -4.1, 12.94], [-8.35, -3.08, 13.65], [-6.78, -4.03, 14.99], [-11.75, -3.0, 15.77], [-10.03, -2.02, 15.87], [-8.73, -4.85, 29.34], [-6.38, -3.73, 29.34], [-7.92, -3.54, 27.13], [-0.85, -0.19, 27.13], [-7.11, -2.23, 24.92], [-7.06, -4.84, 24.92], [-8.54, -4.56, 22.65], [-6.2, -3.44, 22.74], [-7.77, -3.27, 20.47], [-0.68, 0.08, 20.43], [-2.13, 0.33, 18.27], [-6.81, -4.47, 18.14], [-11.14, -3.36, 29.34], [-8.78, -2.24, 29.34], [-10.33, -2.05, 27.13], [-3.26, 1.3, 27.13], [-4.71, -3.72, 24.92], [-9.47, -3.35, 24.92], [-10.96, -3.06, 22.64], [-8.61, -1.96, 22.74], [-10.18, -1.79, 20.55], [-3.1, 1.55, 20.5], [-4.59, 1.7, 18.3], [-9.34, -3.05, 18.28], [-4.02, -2.61, 29.34], [-6.47, 1.49, 29.34], [-3.21, -1.3, 27.13], [-7.97, -0.93, 27.13], [-2.4, 0.0, 24.92], [-7.16, 0.38, 24.92], [-3.84, -2.31, 22.68], [-6.29, 1.77, 22.72], [-3.1, -1.02, 20.58], [-7.78, -0.64, 20.54], [-4.43, -3.49, 18.4], [-6.97, 0.8, 18.35], [-6.42, -1.12, 29.34], [-4.07, -0.0, 29.34], [-5.61, 0.19, 27.13], [-5.57, -2.42, 27.13], [-4.8, 1.49, 24.92], [-4.76, -1.11, 24.92], [-6.23, -0.83, 22.69], [-3.89, 0.3, 22.76], [-5.42, 0.43, 20.48], [-5.41, -2.16, 20.49], [-6.95, -1.93, 18.35], [-4.63, -0.91, 18.12]], "largest_force_eV_per_A": 0.051}, "run_times": ["structure search with the learned potential PET-MAD and D3 (108 atoms): 121 s on 16 vCPUs (Intel Xeon).", "r²SCAN+rVV10 relaxation of a slab in our DFT code, 3 runs (48 to 108 atoms): 29 to 1,005 s each on 16 vCPUs (AMD EPYC).", "r²SCAN+rVV10 single point of a slab in our DFT code, 3 runs (48 to 108 atoms): 27 to 327 s each on 16 vCPUs (AMD EPYC)."]}